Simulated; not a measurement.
{"formula": "Zr5PdZn4", "space_group": "P4/mmm", "property": "Bader charges", "method": {"name": "r²SCAN, with Bader's analysis of the density", "program": "our DFT code", "known_error": "In our tests on over 100 crystals, our DFT code's and VASP's mean charges of an element differed by 0.01 e in the median, and by about 0.3 e at most, in perchlorates, where our DFT code's match a calculation with all the electrons."}, "notes": ["Sites are numbered by element in the order of the structure's list, and are given only where an element's atoms differ by 0.05 e or more.", "A Bader charge is not an oxidation state: in a salt it's usually smaller, and in an alloy it also counts how the atoms share the space.", "Our own script averages the atoms' charges, and gives any maximum of the density on a bond between two like atoms of a non-metal or metalloid to those atoms.", "Electrons between the atoms, as in an electride, count as an atom's unless the density has a maximum there."], "caution": "The crystal's structure or ground state is in some doubt; see the notes after the results.", "structure": {"cell": {"a": 3.325, "c": 16.648}, "sites": [["Zr", "1a", 0, 0, 0], ["Zr", "2g", 0, 0, 0.1994], ["Zr", "2g", 0, 0, 0.3992], ["Pd", "1d", 0.5, 0.5, 0.5], ["Zn", "2h", 0.5, 0.5, 0.0997], ["Zn", "2h", 0.5, 0.5, 0.2989]], "relaxed_in": "r²SCAN", "starting_structure": "a calculated one from the Alexandria database"}, "values": {"mean_charges_e": {"Zr": 1.18, "Pd": -1.53, "Zn": -1.09}, "charges_of_unlike_sites_e": {"Zr1": 1.11, "Zr2": 1.1, "Zr3": 1.3}, "mean_basin_volumes_Å3": {"Zr": 16.4, "Pd": 22.7, "Zn": 19.8}}, "ground_state": {"method": "r²SCAN", "program": "our DFT code", "energy_above_hull_meV_per_atom": 27, "magnetic_order": "ferromagnetic", "kind_of_order_is_decided_in_this_method": false}, "notes_on_the_results": {"notes": ["The remaining notes are on the crystal's structure and ground state.", "The magnetic order is undecided, since the lowest states are too close to rank with confidence. DFT often gives a metal weak moments that the real one lacks, so this one's may not be real."]}, "run_times": {"this_property": ["Our DFT code, r²SCAN single point with Bader charges (10 atoms, 484 k-points, spin-polarised): 27 s on 16 vCPUs (AMD EPYC)."]}}